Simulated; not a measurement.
{"formula": "SnSe3", "space_group": "P2_1/m", "property": "Mössbauer parameters", "of": {"nucleus": "119Sn"}, "method": {"name": "r²SCAN+rVV10", "program": "dft", "known_error": "In our tests its isomer shifts missed 27 measured ones by 0.12 mm/s on average, and its splittings were typically a quarter off, and too large for tin(II)."}, "notes": ["The parameters are for atoms at rest. Velocities are for the γ ray of 23.87 keV. The splitting has the sign of eQVzz, for the excited level's tabulated quadrupole moment Q of −132 mb (Stone, IAEA, INDC(NDS)-0833, 2021).", "The isomer shift is against CaSnO₃ or SnO₂, from the density at the nucleus by a straight line that is fitted to the measured shifts of 27 sites. How well it ranks similar crystals hasn't been tested.", "Spin–orbit coupling is left out, which can move the gradients at and beside Sn. In our tests it moved some heavy elements' by next to nothing, and Bi's in Bi₂Se₃ by over half.", "Where the asymmetry is near 1, the signs and Vzz's axis say little."], "structure": {"cell": {"a": 5.82, "b": 4.111, "c": 9.553, "beta": 107.5}, "sites": [["Sn", "2e", 0.2105, 0.25, 0.402], ["Se", "2e", 0.689, 0.25, 0.3891], ["Se", "2e", 0.7128, 0.25, 0.95], ["Se", "2e", 0.9953, 0.25, 0.8378]], "relaxed_in": "r²SCAN+rVV10", "starting_structure": "a calculated one from the Alexandria database"}, "values": {"sites": {"Sn": {"isomer_shift_mm_per_s": 3.17, "quadrupole_splitting_mm_per_s": 0.27, "Vzz_1e21_V_per_m2": -2.89, "asymmetry": 0.89, "Vzz_axis": "at 51° to its shortest bond (to Se)"}}}, "ground_state": {"method": "r²SCAN+rVV10", "program": "dft", "energy_above_hull_meV_per_atom": 153, "magnetic_order": "none"}, "notes_on_the_results": {"notes": ["By Löwdin's projections, Sn's valence shell holds 1.75 s and 1.86 p electrons, of which the p orbital along the axis of Vzz holds 0.64 electrons, and the two across it 0.61 each on average. These counts move charge from anions to cations, so they compare only between sites with like neighbours, and to about 0.03 electron. In our tests an imbalance of under 0.2 electron followed the gradient poorly. In a few test crystals an s electron was worth about +3.6 mm/s of shift, and a p electron −0.4."]}, "run_times": {"this_property": ["r²SCAN+rVV10 single point with electric field gradients, 2 runs (8 atoms): 15 s (880 k-points) and 31 s (1,848 k-points) on 16 vCPUs (AMD EPYC).", "r²SCAN+rVV10 single point (8 atoms, 432 k-points): 15 s on 16 vCPUs (AMD EPYC).", "Together these used 16 vCPU-minutes."]}}